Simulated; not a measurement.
{"formula": "SrCaMgAs2", "space_group": "Cmc2_1", "property": "piezoelectric response", "method": {"name": "r²SCAN+rVV10, from the Berry phases and stresses of strained cells, the Born charges and the vibrations at Γ, at 0 K, with the response to a field in r²SCAN", "program": "dft", "known_error": "In our tests of r²SCAN on three crystals like wurtzite, d₃₃ was 2 to 20% from the measured one, and a soft crystal's coefficients, or those whose electrons' and atoms' parts largely cancel, can be much further off."}, "notes": ["The coefficients are the independent ones of one domain, in Voigt's notation, with x along a and y in the plane of a and b. e is for a held strain, and d for a free crystal. Both change sign in the inverted crystal.", "The remaining notes are on the crystal's structure and ground state.", "The gap in r²SCAN+rVV10 is typically 20 to 30% too narrow, by our tests."], "values": {"largest_longitudinal_e_C_per_m2": 0.83, "largest_longitudinal_d_pC_per_N": 25.9, "largest_shear_d_pC_per_N": 33.4, "size_of_hydrostatic_d_pC_per_N": 10.3, "largest_longitudinal_g_mV_m_per_N": 144, "largest_thickness_coupling_k2_percent": 8.3, "largest_shear_thickness_coupling_k2_percent": 13.2, "largest_clamped_film_e31f_C_per_m2": 1.08, "largest_harvesting_figure_GPa": 7.2, "e_C_per_m2": {"e15": 0.05, "e24": 0.21, "e31": -0.15, "e32": 0.58, "e33": -0.83}, "d_pC_per_N": {"d15": 1.4, "d24": 7.0, "d31": -0.1, "d32": 15.7, "d33": -25.9}, "elastic_constants_GPa": {"C11": 111, "C12": 35.5, "C13": 26.8, "C22": 88.0, "C23": 30.6, "C33": 50.4, "C44": 29.6, "C55": 39.6, "C66": 44.8}}, "structure": {"cell": {"a": 4.376, "b": 16.999, "c": 7.066}, "sites": [["Sr", "4a", 0, 0.1994, 0], ["Ca", "4a", 0, 0.0282, 0.309], ["Mg", "4a", 0, 0.404, 0.1455], ["As", "4a", 0, 0.1695, 0.5476], ["As", "4a", 0, 0.4419, 0.519]], "relaxed_in": "r²SCAN+rVV10", "starting_structure": "a calculated one, made by putting other elements into a structure from the Materials Project or the Crystallography Open Database and relaxing it with the learned potential PET-OMat"}, "ground_state": {"method": "r²SCAN+rVV10", "program": "dft", "energy_above_hull_meV_per_atom": 0, "magnetic_order": "none"}, "notes_on_the_results": {"notes": ["The longitudinal e is largest in size along c, at −0.83 C/m². Of that, −0.07 comes from the electrons with the atoms held, and −0.76 from the atoms' shifts, to which the vibration at 77 cm⁻¹ (68% Sr and 24% As, by kinetic energy) gives −0.90.", "A plate's most nearly longitudinal thickness vibration has a coupling k² of up to 8.3%, with the plate's normal along c. Along it, the static permittivity with the cell held is 16.9, and the stiffness against stretching is 50 GPa. A shear thickness vibration's k² is up to 13.2%, with the normal along (x, y, z) = (0.00, 0.51, 0.86). Its motion is along (x, y, z) = (0.00, 0.72, −0.70), with an e of 0.64 C/m² in size and a stiffness at zero field of 18.5 GPa. The static permittivity along that normal is 16.3.", "In a film that its substrate holds in the plane, the transverse coefficient e₃₁,f, which is the charge on its faces for a stretch in the plane, is up to 1.08 C/m² in size, with the film's normal along c. With that normal, e₃₁,f is +1.08 C/m² for a stretch along (x, y, z) = (0.00, 1.00, 0.00), against +0.29 for one across that. Of the +1.08, +0.01 comes from the electrons with the atoms held, and +1.07 from the atoms' shifts, to which the vibration at 77 cm⁻¹ (68% Sr and 24% As, by kinetic energy) gives +0.96. The harvesting figure e₃₁,f²/ε is up to 7.2 GPa, with the normal along c, where the film's relative permittivity is 18.4.", "In size, the largest longitudinal d is 25.9 pC/N, along c. The largest voltage coefficient g of a plate with electrodes on its faces, which is d over the free crystal's permittivity, both along its normal, is 144 mV m/N, along c. The largest shear coefficient of any cut is 33.4 pC/N in size, with the field along (x, y, z) = (0.00, 0.56, 0.83), and the shear in a plane that contains the field. The hydrostatic coefficient, which is the polarisation that an equal pressure on all sides gives, is 10.3 pC/N in size. For a field along the polar axis, in whichever sense gives the larger result, the least of the three principal strain coefficients is −15.7 pC/N."]}, "run_times": {"this_property": ["r²SCAN+rVV10 finite-difference Γ-point phonons with their ground state (10 atoms, 60 k-points): 2.0 min on 16 vCPUs (Intel Xeon).", "r²SCAN DFPT permittivity and Born charges with their ground state (10 atoms, 60 k-points, 300-point k-mesh for the density and further k-points of its own for the field's response): 70 s on 16 vCPUs (AMD EPYC).", "r²SCAN+rVV10 single point with Berry-phase polarisation, 7 runs (10 atoms, 320 k-points): 13 to 21 s each on 16 vCPUs (AMD EPYC), summing to 2.0 min.", "Together these used 83 vCPU-minutes."]}}